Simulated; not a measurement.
{"formula": "TmMn4Al8", "space_group": "I4/mmm", "property": "electric field gradients and quadrupole couplings", "method": {"name": "r²SCAN", "program": "our DFT code", "known_error": "In our tests on 74 crystals, none a known magnet or with a U, 83 quadrupole couplings lay typically 10% from the measured ones, but small ones can be far off, and in four salts with nearly degenerate d orbitals Fe's Mössbauer splittings were mostly 1.6 to 3 times too large."}, "notes": ["The gradients are for atoms at rest. Vzz is the tensor's principal value of largest size. A coupling is the size of eQVzz/h, for the isotope's tabulated quadrupole moment Q (Stone, IAEA, INDC(NDS)-0833, 2021). A site's number counts its element's sites in the structure's order.", "The gradients are those of the magnetic state, whose order, uneven filling of the orbitals or slight distortion can give a site a gradient or an asymmetry that the structure's symmetry forbids. Where it makes a site's atoms differ, the largest is given. An NQR line leaves out the hyperfine field of that order, which would split it.", "In our tests on five metals of lanthanides with 4f in the core, each relaxed in both codes, our DFT code's and VASP's gradients at atoms other than the lanthanide and Pt differed by up to a quarter, and small ones and their asymmetries by more.", "Any hyperfine field from the 4f moments of Tm is left out.", "The remaining notes are on the crystal's structure and ground state.", "Tm is calculated as trivalent, with its 4f electrons held in the core, so their moment and levels are left out. Its PAW file is pslibrary's, regenerated with an added f projector that was set by agreement with VASP.", "A non-collinear magnetic order, of which none was calculated, may be lower.", "r²SCAN can give a metal moments that are too large, or that the real one lacks, and can choose the wrong order."], "caution": "Some of these results are doubtful; see the notes after them.", "structure": {"cell": {"a": 8.854, "c": 5.073}, "sites": [["Tm", "2a", 0, 0, 0], ["Mn", "8f", 0.25, 0.25, 0.25], ["Al", "8i", 0.3411, 0, 0], ["Al", "8j", 0.2798, 0.5, 0]], "relaxed_in": "r²SCAN", "starting_structure": "a calculated one from the Materials Project"}, "values": {"sites": {"Tm": {"Vzz_1e21_V_per_m2": null}, "Mn": {"Vzz_1e21_V_per_m2": -3.14, "asymmetry": 0.36, "isotope": "55Mn", "quadrupole_coupling_size_MHz": 25.1, "highest_NQR_line_MHz": 7.34}, "Al1": {"Vzz_1e21_V_per_m2": -2.28, "asymmetry": 0.17, "Vzz_axis": "at right angles to c", "isotope": "27Al", "quadrupole_coupling_size_MHz": 8.09, "highest_NQR_line_MHz": 2.41}, "Al2": {"Vzz_1e21_V_per_m2": 3.11, "asymmetry": 0.84, "Vzz_axis": "at right angles to c", "isotope": "27Al", "quadrupole_coupling_size_MHz": 11.0, "highest_NQR_line_MHz": 2.99}}}, "ground_state": {"method": "r²SCAN", "program": "our DFT code", "energy_above_hull_meV_per_atom": 0, "magnetic_order_without_4f_moments": "antiferromagnetic"}, "notes_on_the_results": {"notes": ["In 10²¹ V/m², Vzz comes out as +4.24 (asymmetry 0.00) at Tm. That isn't given as a value, since the 4f electrons are frozen as a round shell, which leaves out their own gradient.", "By Löwdin's projections, Al1's p orbital along the axis of Vzz holds 0.87 electrons, and the two across it 0.71 each on average; Al2's p orbital along the axis of Vzz holds 0.68 electrons, and the two across it 0.86 each on average. These counts move charge from anions to cations, so they compare only between sites with like neighbours, and to about 0.03 electron. In our tests an imbalance of under 0.2 electron followed the gradient poorly.", "At Mn, a coarser mesh of k-points may change the gradient by up to a quarter, or by 0.04 × 10²¹ V/m² where it is small.", "Where the asymmetry is near 1, Vzz's sign and axis say little.", "The remaining notes are on the crystal's structure and ground state.", "Against the structure on which the magnetic orders were first compared, the lowest one's relaxation strains the crystal by up to 2.4% and shifts atoms by up to 0.04 Å."]}, "run_times": {"this_property": ["Our DFT code, r²SCAN single point with electric field gradients, 2 runs (26 atoms, spin-polarised): 16 s (128 k-points) and 20 s (250 k-points) on 16 vCPUs (AMD EPYC).", "Our DFT code, r²SCAN single point (26 atoms, 250 k-points, spin-polarised): 28 s on 16 vCPUs (AMD EPYC).", "Together these used 17 vCPU-minutes."]}}